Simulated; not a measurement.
{"formula": "ZrNi15Si4", "space_group": "P4/mmm", "property": "electric field gradients and quadrupole couplings", "method": {"name": "r²SCAN", "program": "our DFT code", "known_error": "In our tests on 74 crystals, 83 quadrupole couplings of various elements lay typically 10% from the measured ones, and within 25% four times in five, though small ones can be far off."}, "notes": ["The gradients are for atoms at rest. Vzz is the tensor's principal value of largest size. A coupling is the size of eQVzz/h, for the isotope's tabulated quadrupole moment Q (Stone, IAEA, INDC(NDS)-0833, 2021). A site's number counts its element's sites in the structure's order."], "caution": "Some of these results are doubtful; see the notes after them.", "values": {"sites": {"Zr": {"Vzz_1e21_V_per_m2": 1.47, "asymmetry": 0.0, "isotope": "91Zr", "quadrupole_coupling_size_MHz": 6.26, "highest_NQR_line_MHz": 1.88}, "Ni1": {"Vzz_1e21_V_per_m2": -5.45, "asymmetry": 0.0, "Vzz_axis": "along c", "isotope": "61Ni", "quadrupole_coupling_size_MHz": 21.3, "highest_NQR_line_MHz": 10.7}, "Ni2": {"Vzz_1e21_V_per_m2": -5.0, "asymmetry": 0.08, "Vzz_axis": "at right angles to c", "isotope": "61Ni", "quadrupole_coupling_size_MHz": 19.6, "highest_NQR_line_MHz": 9.81}, "Ni3": {"Vzz_1e21_V_per_m2": -5.02, "asymmetry": 0.0, "Vzz_axis": "along c", "isotope": "61Ni", "quadrupole_coupling_size_MHz": 19.7, "highest_NQR_line_MHz": 9.84}, "Ni4": {"Vzz_1e21_V_per_m2": -5.14, "asymmetry": 0.0, "Vzz_axis": "along c", "isotope": "61Ni", "quadrupole_coupling_size_MHz": 20.1, "highest_NQR_line_MHz": 10.1}, "Ni5": {"Vzz_1e21_V_per_m2": -3.93, "asymmetry": 0.12, "Vzz_axis": "at right angles to c", "isotope": "61Ni", "quadrupole_coupling_size_MHz": 15.4, "highest_NQR_line_MHz": 7.71}, "Ni6": {"Vzz_1e21_V_per_m2": -5.17, "asymmetry": 0.09, "Vzz_axis": "at right angles to c", "isotope": "61Ni", "quadrupole_coupling_size_MHz": 20.3, "highest_NQR_line_MHz": 10.1}, "Si1": {"Vzz_1e21_V_per_m2": -0.09, "asymmetry": 0.0}, "Si2": {"Vzz_1e21_V_per_m2": 0.01}}}, "structure": {"cell": {"a": 3.534, "c": 17.419}, "sites": [["Zr", "1a", 0, 0, 0], ["Ni", "1c", 0.5, 0.5, 0], ["Ni", "2e", 0, 0.5, 0.5], ["Ni", "2h", 0.5, 0.5, 0.2087], ["Ni", "2h", 0.5, 0.5, 0.4025], ["Ni", "4i", 0, 0.5, 0.1122], ["Ni", "4i", 0, 0.5, 0.3051], ["Si", "2g", 0, 0, 0.2081], ["Si", "2g", 0, 0, 0.4029]], "relaxed_in": "r²SCAN", "starting_structure": "a guess, made by putting other elements into a known structure and scaling its cell"}, "ground_state": {"method": "r²SCAN", "program": "our DFT code", "energy_above_hull_meV_per_atom": 30, "magnetic_order": "none"}, "notes_on_the_results": {"notes": ["By Löwdin's projections, Ni1's d orbitals hold 8.86 electrons, and dxy + dx²−y² − (dxz + dyz)/2 − dz² is −0.03, with z along the axis of Vzz; Ni4's d orbitals hold 8.87 electrons, and dxy + dx²−y² − (dxz + dyz)/2 − dz² is −0.05, with z along the axis of Vzz; Ni6's d orbitals hold 8.87 electrons, and dxy + dx²−y² − (dxz + dyz)/2 − dz² is −0.05, with z along the axis of Vzz. These counts move charge from anions to cations, so they compare only between sites with like neighbours, and to about 0.03 electron. A positive imbalance makes Vzz more positive, but uneven p orbitals, which aren't counted, often outweigh it.", "The gradient at Ni1, Ni2, Ni3, Ni4, Ni5 and Ni6 is less sure than the known error says. In our repeats of gradients over 0.3 × 10²¹ V/m² that passed our other checks, our DFT code's and VASP's sizes differed by over a quarter at 17 of 48 sites of Ni and 12 of 44 of Ir, against 4% of all others.", "At Zr, Si1 and Si2, a coarser mesh of k-points may change the gradient by up to a quarter, or by 0.04 × 10²¹ V/m² where it is small.", "At Si2 the asymmetry comes out as 0.00. Only Vzz is given as a value, and it shows only that the gradient is near zero, since in a metal so small a one may be mostly the k-mesh's noise."]}, "run_times": {"this_property": ["Our DFT code, r²SCAN single point with electric field gradients, 2 runs (20 atoms): 40 s (392 k-points) and 71 s (900 k-points) on 16 vCPUs (Intel Xeon).", "Our DFT code, r²SCAN single point (20 atoms, 1,014 k-points): 58 s on 16 vCPUs (Intel Xeon).", "Together these used 45 vCPU-minutes."]}}